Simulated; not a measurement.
{"formula": "Y3Mg3Cu2Au", "space_group": "P-62m", "property": "electric field gradients and quadrupole couplings", "method": {"name": "r²SCAN", "program": "dft", "known_error": "These runs use's own PAW data, which differ from the ground state's."}, "notes": ["The gradients are for atoms at rest. Vzz is the tensor's principal value of largest size. A coupling is the size of eQVzz/h, for the isotope's tabulated quadrupole moment Q (Stone, IAEA, INDC(NDS)-0833, 2021).", "Spin–orbit coupling is left out, which can move the gradients at and beside Au. In our tests it moved some heavy elements' by next to nothing, and Bi's in Bi₂Se₃ by over half."], "caution": "Some of these results are doubtful; see the notes after them.", "structure": {"cell": {"a": 7.458, "c": 4.083}, "sites": [["Y", "3f", 0.4145, 0, 0], ["Mg", "3g", 0.7524, 0, 0.5], ["Cu", "2d", "1/3", "2/3", 0.5], ["Au", "1a", 0, 0, 0]], "relaxed_in": "r²SCAN", "starting_structure": "a calculated one from the Open Quantum Materials Database"}, "values": {"sites": {"Y": {"Vzz_1e21_V_per_m2": 1.48, "asymmetry": 0.71}, "Mg": {"Vzz_1e21_V_per_m2": 0.36, "asymmetry": 0.88, "isotope": "25Mg", "quadrupole_coupling_size_MHz": 1.71, "highest_NQR_line_MHz": 0.462}, "Cu": {"Vzz_1e21_V_per_m2": 2.55, "asymmetry": 0.0, "isotope": "63Cu", "quadrupole_coupling_size_MHz": 13.6, "highest_NQR_line_MHz": 6.79}, "Au": {"Vzz_1e21_V_per_m2": 6.48, "asymmetry": 0.0, "Vzz_axis": "along c", "isotope": "197Au", "quadrupole_coupling_size_MHz": 85.7, "highest_NQR_line_MHz": 42.9}}}, "ground_state": {"method": "r²SCAN", "program": "dft", "energy_above_hull_meV_per_atom": 20, "magnetic_order": "none"}, "notes_on_the_results": {"notes": ["By Löwdin's projections in the DFT code, Au's d orbitals hold 9.73 electrons, and dxy + dx²−y² − (dxz + dyz)/2 − dz² is −0.04, with z along the axis of Vzz. These counts move charge from anions to cations, so they compare only between sites with like neighbours, and to about 0.03 electron. A positive imbalance makes Vzz more positive, but uneven p orbitals, which aren't counted, often outweigh it.", "The gradient at Au is less sure than the known error says. Those of linear gold(I) were 11 to 38% too small, and those of square-planar gold(III) up to 1.9 mm/s off, most of all where the measured one is near zero.", "At Y, Mg and Cu, a coarser mesh of k-points may change the gradient by up to a quarter, or by 0.04 × 10²¹ V/m² where it is small.", "Where the asymmetry is near 1, Vzz's sign and axis say little."]}, "run_times": {"this_property": ["r²SCAN single point with electric field gradients (9 atoms, 2,420 k-points): 1.9 min on 4 vCPUs (Intel Xeon).", "r²SCAN single point with electric field gradients on a coarser k-mesh as a check (9 atoms, 1,296 k-points): 44 s on 4 vCPUs (Intel Xeon).", "r²SCAN single point (9 atoms, 588 k-points): 33 s on 4 vCPUs (AMD EPYC).", "Together these used 13 vCPU-minutes."]}}